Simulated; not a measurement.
{"series": "Core levels after a step on hydroxylated α-Al₂O₃(0001), with 15.3 bridging OH per nm²: first a precursor of Al binds at O–H and loses Me as CH₄; and in this step O₃ enters a C–H bond of the grafted group's Me", "what_changes": "the rest of the precursor", "about": "These values are gathered from the members' own records, and the series may have further members that aren't given here. A pair of members is compared in the methods that have both. The methods disagree on it if two put it in opposite orders, each by more than any stated margin, and it's otherwise too close to tell if one is within that margin. Signs are counted likewise. A percentage is null where the mean size is within the margin. Agreement between methods doesn't show that they're right.", "quantities": [{"quantity": "Al 2p3/2 binding energy from the clean face's vacuum level, in eV", "methods_and_checks": ["Plane-wave PAW DFT in VASP 6.6.1, as the difference of total energies with and without a core hole, corrected on a surface for the hole's periodic images. Each functional takes the same structure, which r²SCAN+rVV10 in our DFT code relaxed, mostly from a learned potential's proposal. Each element's binding energies are tied to one measured line, so the functionals' agreement on their size shows little, and it's their changes between members that test them. The runs have a frozen core, and on our test molecules r²SCAN's 2p shifts of Al, Si, P and S were on average 6 to 7% larger than all-electron PySCF's, by up to 0.6 eV, and some metals' were off by as large a share or more. A small shift whose initial- and final-state parts nearly cancel can be off by a larger one. A member with unlike atoms of an element gives the sort that its note names. Unless the quantity names an element, that atom can be of another element from one member to the next, as the one that binds comes first. Outside metals each face has its own zero, its vacuum level, so a change of binding energy between faces includes that of their potentials, and spectra wouldn't show it as it stands. Members can differ in their site and coverage, and their own records have the known errors."], "members": [{"member": "AlMe₂Cl monomer", "note": "2p3/2 of Al in CH3AlClO3, bonded to C and Cl, and to 3 O of the surface; its sort is unchecked against measurements", "r²SCAN": 78.02, "HSE06": 77.97, "PBEsol": 77.82}, {"member": "AlMe₃ monomer", "note": "2p3/2 of Al in C2H6AlO3, bonded to 2 C and O, and to 2 O of the surface; its own record has a doubt; its sort is unchecked against measurements", "r²SCAN": 77.28, "HSE06": 77.22, "PBEsol": 77.14}], "agreement": {"margin": 0.1, "all methods": {"on_each_member's_sign": {"agree": 2, "disagree": 0}, "on_each_pair's_order": {"agree": 1, "disagree": 0}}, "HSE06 against r²SCAN": {"on_each_member's_sign": {"agree": 2, "disagree": 0}, "on_each_pair's_order": {"agree": 1, "disagree": 0}, "mean_difference": -0.055, "mean_absolute_difference_as_percent_of_the_mean_size": 0.1, "mean_absolute_difference_in_changes_between_members_as_percent_of_their_mean_size": 1.4}, "PBEsol against r²SCAN": {"on_each_member's_sign": {"agree": 2, "disagree": 0}, "on_each_pair's_order": {"agree": 1, "disagree": 0}, "mean_difference": -0.17, "mean_absolute_difference_as_percent_of_the_mean_size": 0.2, "mean_absolute_difference_in_changes_between_members_as_percent_of_their_mean_size": 8.1}}}, {"quantity": "O 1s binding energy from the clean face's vacuum level, in eV", "methods_and_checks": ["Plane-wave PAW DFT in VASP 6.6.1, as the difference of total energies with and without a core hole, corrected on a surface for the hole's periodic images. Each functional takes the same structure, which r²SCAN+rVV10 in our DFT code relaxed, mostly from a learned potential's proposal. Each element's binding energies are tied to one measured line, so the functionals' agreement on their size shows little, and it's their changes between members that test them. The runs have a frozen core, and on our test molecules r²SCAN's 2p shifts of Al, Si, P and S were on average 6 to 7% larger than all-electron PySCF's, by up to 0.6 eV, and some metals' were off by as large a share or more. A small shift whose initial- and final-state parts nearly cancel can be off by a larger one. A member with unlike atoms of an element gives the sort that its note names. Unless the quantity names an element, that atom can be of another element from one member to the next, as the one that binds comes first. Outside metals each face has its own zero, its vacuum level, so a change of binding energy between faces includes that of their potentials, and spectra wouldn't show it as it stands. Members can differ in their site and coverage, and their own records have the known errors."], "members": [{"member": "AlMe₂Cl monomer", "note": "1s of O in CH3AlClO3, bonded to H and O; its own record has a doubt; its sort is unchecked against measurements. Its energy was slow to settle, probably as electrons drifted into a level that the hole pulls down, so every functional's value may include some or all of that transfer.", "r²SCAN": 537.18, "HSE06": 537.34, "PBEsol": 537.13}, {"member": "AlMe₃ monomer", "note": "1s of O in C2H6AlO3, bonded to H, O and Al; its own record has a doubt; its sort is unchecked against measurements", "r²SCAN": 537.62, "HSE06": 537.79, "PBEsol": 537.54}], "agreement": {"margin": 0.1, "all methods": {"on_each_member's_sign": {"agree": 2, "disagree": 0}, "on_each_pair's_order": {"agree": 1, "disagree": 0}}, "HSE06 against r²SCAN": {"on_each_member's_sign": {"agree": 2, "disagree": 0}, "on_each_pair's_order": {"agree": 1, "disagree": 0}, "mean_difference": 0.165, "mean_absolute_difference_as_percent_of_the_mean_size": 0.0, "mean_absolute_difference_in_changes_between_members_as_percent_of_their_mean_size": 2.3}, "PBEsol against r²SCAN": {"on_each_member's_sign": {"agree": 2, "disagree": 0}, "on_each_pair's_order": {"agree": 1, "disagree": 0}, "mean_difference": -0.065, "mean_absolute_difference_as_percent_of_the_mean_size": 0.0, "mean_absolute_difference_in_changes_between_members_as_percent_of_their_mean_size": 6.8}}}, {"quantity": "C 1s binding energy from the clean face's vacuum level, in eV", "methods_and_checks": ["Plane-wave PAW DFT in VASP 6.6.1, as the difference of total energies with and without a core hole, corrected on a surface for the hole's periodic images. Each functional takes the same structure, which r²SCAN+rVV10 in our DFT code relaxed, mostly from a learned potential's proposal. Each element's binding energies are tied to one measured line, so the functionals' agreement on their size shows little, and it's their changes between members that test them. The runs have a frozen core, and on our test molecules r²SCAN's 2p shifts of Al, Si, P and S were on average 6 to 7% larger than all-electron PySCF's, by up to 0.6 eV, and some metals' were off by as large a share or more. A small shift whose initial- and final-state parts nearly cancel can be off by a larger one. A member with unlike atoms of an element gives the sort that its note names. Unless the quantity names an element, that atom can be of another element from one member to the next, as the one that binds comes first. Outside metals each face has its own zero, its vacuum level, so a change of binding energy between faces includes that of their potentials, and spectra wouldn't show it as it stands. Members can differ in their site and coverage, and their own records have the known errors."], "members": [{"member": "AlMe₂Cl monomer", "note": "1s of C in CH3AlClO3, bonded to 2 H, O and Al; its sort is unchecked against measurements", "r²SCAN": 288.89, "HSE06": 288.98, "PBEsol": 288.99}, {"member": "AlMe₃ monomer", "note": "1s of C in C2H6AlO3, bonded to 2 H, O and Al; its own record has a doubt; its sort is unchecked against measurements", "r²SCAN": 288.85, "HSE06": 288.91, "PBEsol": 288.93}], "agreement": {"margin": 0.1, "all methods": {"on_each_member's_sign": {"agree": 2, "disagree": 0}, "on_each_pair's_order": {"agree": 0, "disagree": 0, "too_close_to_tell": 1}}, "HSE06 against r²SCAN": {"on_each_member's_sign": {"agree": 2, "disagree": 0}, "on_each_pair's_order": {"agree": 0, "disagree": 0, "too_close_to_tell": 1}, "mean_difference": 0.075, "mean_absolute_difference_as_percent_of_the_mean_size": 0.0, "mean_absolute_difference_in_changes_between_members_as_percent_of_their_mean_size": null}, "PBEsol against r²SCAN": {"on_each_member's_sign": {"agree": 2, "disagree": 0}, "on_each_pair's_order": {"agree": 0, "disagree": 0, "too_close_to_tell": 1}, "mean_difference": 0.09, "mean_absolute_difference_as_percent_of_the_mean_size": 0.0, "mean_absolute_difference_in_changes_between_members_as_percent_of_their_mean_size": null}}}, {"quantity": "shift from the substrate's own line, of a surface atom that the species has changed, in eV", "methods_and_checks": ["Plane-wave PAW DFT in VASP 6.6.1, as the difference of total energies with and without a core hole, corrected on a surface for the hole's periodic images. Each functional takes the same structure, which r²SCAN+rVV10 in our DFT code relaxed, mostly from a learned potential's proposal. Each element's binding energies are tied to one measured line, so the functionals' agreement on their size shows little, and it's their changes between members that test them. The runs have a frozen core, and on our test molecules r²SCAN's 2p shifts of Al, Si, P and S were on average 6 to 7% larger than all-electron PySCF's, by up to 0.6 eV, and some metals' were off by as large a share or more. A small shift whose initial- and final-state parts nearly cancel can be off by a larger one. A member with unlike atoms of an element gives the sort that its note names. Unless the quantity names an element, that atom can be of another element from one member to the next, as the one that binds comes first. Outside metals each face has its own zero, its vacuum level, so a change of binding energy between faces includes that of their potentials, and spectra wouldn't show it as it stands. Members can differ in their site and coverage, and their own records have the known errors."], "members": [{"member": "AlMe₂Cl monomer", "note": "1s of surface O bonded to 2 Al, and to Al of the species; its sort is unchecked against measurements", "r²SCAN": -0.24, "HSE06": -0.24, "PBEsol": -0.24}, {"member": "AlMe₃ monomer", "note": "1s of surface O bonded to 2 Al, and to Al of the species; its own record has a doubt; its sort is unchecked against measurements", "r²SCAN": -0.32, "HSE06": -0.31, "PBEsol": -0.31}], "agreement": {"margin": 0.1, "all methods": {"on_each_member's_sign": {"agree": 2, "disagree": 0}, "on_each_pair's_order": {"agree": 0, "disagree": 0, "too_close_to_tell": 1}}, "HSE06 against r²SCAN": {"on_each_member's_sign": {"agree": 2, "disagree": 0}, "on_each_pair's_order": {"agree": 0, "disagree": 0, "too_close_to_tell": 1}, "mean_difference": 0.005, "mean_absolute_difference_as_percent_of_the_mean_size": 1.8, "mean_absolute_difference_in_changes_between_members_as_percent_of_their_mean_size": null}, "PBEsol against r²SCAN": {"on_each_member's_sign": {"agree": 2, "disagree": 0}, "on_each_pair's_order": {"agree": 0, "disagree": 0, "too_close_to_tell": 1}, "mean_difference": 0.005, "mean_absolute_difference_as_percent_of_the_mean_size": 1.8, "mean_absolute_difference_in_changes_between_members_as_percent_of_their_mean_size": null}}}]}